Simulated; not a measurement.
{"formula": "Ca4Ni13C4", "space_group": "Cmmm", "property": "electric field gradients and quadrupole couplings", "method": {"name": "r²SCAN", "program": "our DFT code", "known_error": "In our tests on 74 crystals, none a known magnet or with a U, 83 quadrupole couplings lay typically 10% from the measured ones, but small ones can be far off, and in four salts with nearly degenerate d orbitals Fe's Mössbauer splittings were mostly 1.6 to 3 times too large."}, "notes": ["The gradients are for atoms at rest. Vzz is the tensor's principal value of largest size. A coupling is the size of eQVzz/h, for the isotope's tabulated quadrupole moment Q (Stone, IAEA, INDC(NDS)-0833, 2021). A site's number counts its element's sites in the structure's order.", "The gradients are those of the magnetic state, whose order, uneven filling of the orbitals or slight distortion can give a site a gradient or an asymmetry that the structure's symmetry forbids. Where it makes a site's atoms differ, the largest is given. An NQR line leaves out the hyperfine field of that order, which would split it."], "caution": "Some of these results are doubtful; see the notes after them.", "structure": {"cell": {"a": 11.686, "b": 11.804, "c": 3.873}, "sites": [["Ca", "4g", 0.1485, 0, 0], ["Ca", "4i", 0, 0.3046, 0], ["Ni", "2c", 0.5, 0, 0.5], ["Ni", "4e", 0.25, 0.25, 0], ["Ni", "4g", 0.3796, 0, 0], ["Ni", "8q", 0.1076, 0.1772, 0.5], ["Ni", "8q", 0.18, 0.3923, 0.5], ["C", "4f", 0.25, 0.25, 0.5], ["C", "4j", 0, 0.0569, 0.5]], "relaxed_in": "r²SCAN", "starting_structure": "a calculated one from the Alexandria database"}, "values": {"sites": {"Ca1": {"Vzz_1e21_V_per_m2": -0.41, "asymmetry": 0.3, "Vzz_axis": "along c", "isotope": "43Ca", "quadrupole_coupling_size_MHz": 0.407, "highest_NQR_line_MHz": 0.086}, "Ca2": {"Vzz_1e21_V_per_m2": 0.22, "asymmetry": 0.68, "Vzz_axis": "along b", "isotope": "43Ca", "quadrupole_coupling_size_MHz": 0.217, "highest_NQR_line_MHz": 0.044}, "Ni1": {"Vzz_1e21_V_per_m2": -2.19, "asymmetry": 0.6, "isotope": "61Ni", "quadrupole_coupling_size_MHz": 8.58, "highest_NQR_line_MHz": 4.54}, "Ni2": {"Vzz_1e21_V_per_m2": -1.64, "asymmetry": 0.17, "isotope": "61Ni", "quadrupole_coupling_size_MHz": 6.43, "highest_NQR_line_MHz": 3.23}, "Ni3": {"Vzz_1e21_V_per_m2": -1.46, "asymmetry": 0.52, "isotope": "61Ni", "quadrupole_coupling_size_MHz": 5.71, "highest_NQR_line_MHz": 2.98}, "Ni4": {"Vzz_1e21_V_per_m2": 3.78, "asymmetry": 0.59, "isotope": "61Ni", "quadrupole_coupling_size_MHz": 14.8, "highest_NQR_line_MHz": 7.82}, "Ni5": {"Vzz_1e21_V_per_m2": -0.9, "asymmetry": 0.21, "isotope": "61Ni", "quadrupole_coupling_size_MHz": 3.53, "highest_NQR_line_MHz": 1.78}, "C1": {"Vzz_1e21_V_per_m2": -0.38, "asymmetry": 0.41}, "C2": {"Vzz_1e21_V_per_m2": -2.75, "asymmetry": 0.34}}}, "ground_state": {"method": "r²SCAN", "program": "our DFT code", "energy_above_hull_meV_per_atom": 17, "magnetic_order": "antiferromagnetic", "kind_of_order_is_decided_in_this_method": false}, "notes_on_the_results": {"notes": ["The gradient at Ni1, Ni2, Ni3, Ni4 and Ni5 is less sure than the known error says. In our repeats of gradients over 0.3 × 10²¹ V/m² that passed our other checks, our DFT code's and VASP's sizes differed by over a quarter at 17 of 48 sites of Ni and 12 of 44 of Ir, against 4% of all others.", "At Ni1, Ni2, Ni3, Ni4, Ni5, C1 and C2, a coarser mesh of k-points may change the gradient by up to a quarter, or by 0.04 × 10²¹ V/m² where it is small.", "The remaining notes are on the crystal's structure and ground state.", "The magnetic order is undecided, since the lowest states are too close to rank with confidence. DFT often gives a metal weak moments that the real one lacks, so this one's may not be real."]}, "run_times": {"this_property": ["Our DFT code, r²SCAN single point with electric field gradients, 2 runs (42 atoms, spin-polarised): 2.8 min (108 k-points) and 7.7 min (224 k-points) on 16 vCPUs (Intel Xeon)."]}}